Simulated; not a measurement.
{"formula": "SrFeO2I", "space_group": "C2/m", "property": "magnetic ground state among collinear orders", "method": {"name": "r²SCAN+U (U = 2.5 eV on Fe)", "program": "dft", "known_error": "On oxides and halides with a U in our tests, it told rightly whether a magnet has a net moment or is an antiferromagnet in 158 of 184, missed measured ordered moments by 0.3 μB on average, and gave an order to 10 of 11 that really have none. Its competing phases and elements may have used any of our builds. Put on one zero, their energies agreed within 0.13 meV per atom in nine of ten, but about one magnetic run in fifty ended in another state."}, "notes": ["The moments are spins alone, and a site's is that within a sphere whose radius is about 0.4 of its atom's shortest bond.", "A label such as O1 counts that element's sites, in the structure's order.", "The values with spin–orbit coupling rest on a further run, with no atom moved and the spins started along c. All the others leave it out.", "In our tests on oxides, the gap in r²SCAN with a U missed measured ones by 0.5 eV on average, and was about as often too wide as too narrow."], "caution": "Some of these results are doubtful; see the notes after them.", "structure": {"cell": {"a": 9.976, "b": 4.073, "c": 11.702, "beta": 100.59}, "sites": [["Sr", "4i", 0.0891, 0, 0.2237], ["Fe", "4i", 0.3614, 0, 0.999], ["O", "4i", 0.1773, 0, 0.0305], ["O", "4i", 0.4814, 0, 0.882], ["I", "4i", 0.1721, 0, 0.6442]], "relaxed_in": "r²SCAN+U (U = 2.5 eV on Fe)", "starting_structure": "a calculated one from the Open Quantum Materials Database"}, "values": {"magnetic_order": "antiferromagnetic", "kind_of_order_is_decided_in_this_method": true, "net_moment_μB_per_formula_unit": 0.0, "site_moments_μB": {"Fe": [3.81, -3.81], "O1": [0.12, -0.12], "O2": [0.05, -0.05]}, "with_spin_orbit": {"sizes_of_spin_moments_μB": {"Fe": 3.81}}, "without_it_on_the_same_k_points": {"sizes_of_spin_moments_μB": {"Fe": 3.81}}, "list_of_orders": [{"order": "spins opposed in all of the Fe–Fe pairs at 2.83 Å, half at 3.01 Å, all at 4.07 Å, all at 7.27 Å and none at 11.36 Å", "energy_meV_per_magnetic_atom": -86}, {"order": "the ground state's order (spins opposed in all of the Fe–Fe pairs at 2.83 Å, half at 3.01 Å, all at 4.07 Å, none at 7.27 Å and all at 11.36 Å)", "energy_meV_per_magnetic_atom": -86}, {"order": "spins opposed in all of the Fe–Fe pairs at 2.83 Å, half at 3.01 Å, all at 4.07 Å, none at 7.27 Å and none at 11.36 Å", "energy_meV_per_magnetic_atom": -86}, {"order": "spins opposed in none of the Fe–Fe pairs at 2.83 Å, half at 3.01 Å, all at 4.07 Å, all at 7.27 Å and none at 11.36 Å", "energy_meV_per_magnetic_atom": -69}, {"order": "parallel spins", "energy_meV_per_magnetic_atom": 0}]}, "ground_state": {"method": "r²SCAN+U", "program": "dft", "energy_above_hull_meV_per_atom": 38}, "notes_on_the_results": {"notes": ["By their coarse meshes of k-points, the list's energies can be several meV off.", "The crystal's relaxation moved far from the starting structure.", "Spins are opposed in all of the Fe–Fe pairs at 2.76 Å and in half at 3.02 Å. The spins form (110) layers 1.0 to 2.7 Å apart, two up and two down. The pairs that O bridges at over 140° are Fe–O–Fe at 4.07 Å (154°), all opposed.", "This is the lowest state found from 19 collinear starts. The list's distances and energies, per Fe, are from rougher runs with fewer k-points, on the structure relaxed from parallel spins. With the two compared states relaxed and with the full k-points, this state lies 97 meV per Fe below parallel spins. The order that is lowest in the list has no final run to set against this one, so the pattern of the opposed spins is in doubt. The list leaves out further states, from −69 up.", "In its magnetic order, a distortion strains the crystal by up to 0.2% and shifts atoms by up to 0.01 Å, which is averaged out in the structure that is given."]}}